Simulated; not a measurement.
{"formula": "ZrFeSi", "space_group": "Pnma", "property": "phonon spectrum", "method": {"name": "harmonic phonons by finite displacements in r²SCAN", "program": "The DFT code for the forces and phonopy 4.13 for the interpolation, with our own scripts for the force constants and sums", "known_error": "In our tests on crystals that r²SCAN makes magnetic metals, the highest optical frequency at Γ, without any longitudinal shift, was typically 4% from the measured one and at worst 19% (12 crystals), but it gave a stable ferromagnet (hcp Co) a large imaginary mode in two programs."}, "notes": ["The force constants are from frozen waves at 10 distinct wavevectors, on a superlattice that is at least 13 Å across.", "The electrons are smeared by 0.15 eV, which weakens any anomaly that comes from the Fermi surface.", "The sums over the modes are given whether or not the crystal survives to each temperature, and leave out anharmonicity, thermal expansion, the electrons' part and the spins' part.", "The k-points can move a metal's low modes far: in our tests a denser mesh raised one by half in one metal, and made a large imaginary one real in another.", "An instability that the Fermi surface causes between the calculated wavevectors could be missed, as could a weak one to a uniform strain.", "The Debye temperature is that of a Debye spectrum with the same mean frequency, and can lie far from the usual one, which rests on the sound waves.", "The dispersion's lines are in the reciprocal axes of the conventional cell, and run from Γ up to the wave that doubles the primitive cell. A point with * is interpolated, which is least sure for the lowest branches, and can make a real mode imaginary.", "Wavevectors q are in the reciprocal axes of the conventional cell.", "The remaining notes are on the crystal's structure and ground state.", "r²SCAN can give a metal moments that are too large, or that the real one lacks, and can choose the wrong order."], "caution": "Some of these results are doubtful; see the notes after them.", "structure": {"cell": {"a": 6.602, "b": 3.656, "c": 7.658}, "sites": [["Zr", "4c", -0.0326, 0.25, 0.1772], ["Fe", "4c", 0.3699, 0.25, 0.9404], ["Si", "4c", 0.2349, 0.25, 0.6248]], "relaxed_in": "r²SCAN", "starting_structure": "a calculated one from the Materials Project"}, "values": {"has_imaginary_modes": false, "highest_frequency_cm-1": 402, "optical_frequencies_at_gamma_cm-1": [119, 130, 154, 155, 164, 167, 169, 170, 181, 181, 186, 193, 195, 198, 200, 207, 207, 214, 229, 235, 249, 312, 320, 340, 342, 365, 368, 374, 379, 380, 381, 384, 386], "frequencies_at_zone_boundary_cm-1": {"q = (0, 0, 1/2)": [79, 79, 88, 88, 132, 132, 150, 150, 171, 171, 182, 182, 186, 186, 187, 187, 197, 197, 201, 201, 229, 229, 239, 239, 330, 330, 333, 333, 370, 370, 371, 371, 381, 381, 386, 386], "q = (1/2, 0, 0)": [93, 93, 111, 111, 138, 138, 148, 148, 157, 157, 179, 179, 184, 184, 192, 192, 195, 195, 212, 212, 226, 226, 242, 242, 312, 312, 342, 342, 373, 373, 378, 378, 380, 380, 380, 380], "q = (0, 1/2, 0)": [115, 115, 151, 151, 157, 157, 163, 163, 168, 168, 175, 175, 188, 188, 202, 202, 203, 203, 210, 210, 222, 222, 226, 226, 327, 327, 340, 340, 360, 360, 382, 382, 385, 385, 402, 402], "q = (1/2, 0, 1/2)": [118, 118, 121, 121, 133, 133, 139, 139, 166, 166, 166, 166, 191, 191, 192, 192, 193, 193, 207, 207, 218, 218, 242, 242, 324, 324, 336, 336, 375, 375, 378, 378, 379, 379, 380, 380], "q = (1/2, 1/2, 1/2)": [126, 126, 126, 126, 167, 167, 167, 167, 180, 180, 180, 180, 186, 186, 186, 186, 199, 199, 199, 199, 225, 225, 225, 225, 334, 334, 334, 334, 373, 373, 373, 373, 394, 394, 394, 394], "q = (0, 1/2, 1/2)": [130, 130, 138, 138, 156, 156, 157, 157, 169, 169, 180, 180, 188, 188, 191, 191, 205, 205, 215, 215, 218, 218, 227, 227, 326, 326, 341, 341, 361, 361, 378, 378, 388, 388, 401, 401], "q = (1/2, 1/2, 0)": [134, 134, 134, 134, 155, 155, 155, 155, 180, 180, 180, 180, 188, 188, 188, 188, 204, 204, 204, 204, 227, 227, 227, 227, 333, 333, 333, 333, 373, 373, 373, 373, 394, 394, 394, 394]}, "dispersion_cm-1": {"(ζ, 0, 0)": {"ζ = 0": [0, 0, 0, 119, 130, 154, 155, 164, 167, 169, 170, 181, 181, 186, 193, 195, 198, 200, 207, 207, 214, 229, 235, 249, 312, 320, 340, 342, 365, 368, 374, 379, 379, 381, 384, 386], "ζ = 1/4*": [49, 59, 80, 123, 136, 139, 148, 149, 168, 174, 180, 182, 184, 187, 189, 189, 196, 199, 208, 210, 218, 227, 238, 247, 312, 317, 341, 342, 367, 371, 376, 377, 379, 381, 383, 384], "ζ = 1/2": [93, 93, 111, 111, 138, 138, 148, 148, 157, 157, 179, 179, 184, 184, 192, 192, 195, 195, 212, 212, 226, 226, 242, 242, 312, 312, 342, 342, 373, 373, 378, 378, 380, 380, 380, 380]}, "(0, ζ, 0)": {"ζ = 0": [0, 0, 0, 119, 130, 154, 155, 164, 167, 169, 170, 181, 181, 186, 193, 195, 198, 200, 207, 207, 214, 229, 235, 249, 312, 320, 340, 342, 365, 368, 374, 379, 379, 381, 384, 386], "ζ = 1/4*": [94, 102, 118, 130, 131, 140, 147, 165, 172, 175, 176, 179, 181, 192, 194, 196, 199, 202, 203, 206, 216, 226, 234, 236, 314, 330, 340, 341, 370, 371, 374, 381, 385, 388, 389, 390], "ζ = 1/2": [115, 115, 151, 151, 157, 157, 163, 163, 168, 168, 175, 175, 188, 188, 202, 202, 203, 203, 210, 210, 222, 222, 226, 226, 327, 327, 340, 340, 360, 360, 382, 382, 385, 385, 402, 402]}, "(0, 0, ζ)": {"ζ = 0": [0, 0, 0, 119, 130, 154, 155, 164, 167, 169, 170, 181, 181, 186, 193, 195, 198, 200, 207, 207, 214, 229, 235, 249, 312, 320, 340, 342, 365, 368, 374, 379, 379, 381, 384, 386], "ζ = 1/4*": [42, 47, 67, 112, 119, 142, 158, 165, 171, 171, 173, 181, 184, 187, 192, 192, 196, 196, 197, 206, 224, 230, 236, 245, 318, 325, 337, 340, 367, 369, 373, 376, 380, 382, 385, 386], "ζ = 1/2": [79, 79, 88, 88, 132, 132, 150, 150, 171, 171, 182, 182, 186, 186, 187, 187, 197, 197, 201, 201, 229, 229, 239, 239, 330, 330, 333, 333, 370, 370, 371, 371, 381, 381, 386, 386]}}, "density_of_states": {"bin_width_cm-1": 25, "percent_of_modes": [0, 0, 1, 2, 5, 8, 11, 20, 13, 6, 0, 0, 3, 8, 7, 15, 0]}, "mean_frequency_cm-1": 239, "mean_frequency_by_element_cm-1": {"Zr": 182, "Fe": 202, "Si": 332}, "debye_temperature_of_the_mean_frequency_K": 458, "widest_gap_cm-1": 63, "branch_groups": [{"branches": 24, "range_cm-1": [0, 249], "kinetic_energy_percent": {"Zr": 47, "Fe": 46}}, {"branches": 4, "range_cm-1": [312, 342], "kinetic_energy_percent": {"Si": 81, "Fe": 13}}, {"branches": 8, "range_cm-1": [360, 402], "kinetic_energy_percent": {"Si": 87}}], "zero_point_energy_meV_per_atom": 44.4, "vibrational_free_energy_meV_per_atom": {"50 K": 44, "100 K": 43, "200 K": 31, "298 K": 9, "600 K": -97, "1000 K": -296}, "vibrational_entropy_J_per_K_mol_atoms": {"50 K": 1.1, "100 K": 5.9, "200 K": 16.7, "298 K": 25.0, "600 K": 41.3, "1000 K": 53.8}, "isochoric_heat_capacity_J_per_K_mol_atoms": {"50 K": 3.3, "100 K": 11.2, "200 K": 19.3, "298 K": 22.1, "600 K": 24.2, "1000 K": 24.7}, "isochoric_specific_heat_at_298_K_J_per_g_K": 0.378, "mean_on_site_force_constant_N_per_m": {"Zr": 199, "Fe": 146, "Si": 193}, "rms_displacement_along_one_axis_at_298_K_Å": {"Zr": 0.06, "Fe": 0.068, "Si": 0.067}, "rms_displacement_along_one_axis_at_0_K_Å": {"Zr": 0.034, "Fe": 0.041, "Si": 0.045}, "rms_displacement_by_axis_at_298_K_Å": {"Zr": {"a": 0.06, "b": 0.059, "c": 0.06}, "Fe": {"a": 0.066, "b": 0.074, "c": 0.063}, "Si": {"a": 0.064, "b": 0.063, "c": 0.073}}}, "ground_state": {"method": "r²SCAN", "program": "dft", "energy_above_hull_meV_per_atom": 0, "magnetic_order": "ferromagnetic"}, "notes_on_the_results": {"notes": ["The zone's boundary is listed only where a wave doubles the cell. The softest mode there has 57% of its kinetic energy on Zr, 29% on Fe and 14% on Si, and moves the atoms mostly along a.", "It's calculated as a metal, without LO–TO splitting, so if the real crystal has a gap, the top of each band of modes may be too low.", "The forces are those of its calculated ferromagnetic order at 0 K."]}, "run_times": {"this_property": ["r²SCAN single point, 70 runs (spin-polarised): from 25 s (12 atoms, 512 k-points) to 7.0 min (48 atoms, 128 k-points) on 16 vCPUs, summing to 3.7 h.", "phonopy, phonon spectrum and thermal properties from given force constants (12 atoms): 2 s on 4 vCPUs (Intel Xeon).", "phonopy, phonon density of states from given force constants (12 atoms): 2 s on 4 vCPUs (Intel Xeon).", "phonopy, phonon dispersion from given force constants (12 atoms): 1 s on 4 vCPUs (Intel Xeon).", "Together these used 60 vCPU-hours."]}}